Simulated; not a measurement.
{"formula": "CuSeO4", "space_group": "P-1", "property": "Bader charges", "method": {"name": "r²SCAN+U (U = 3 eV on Cu), with Bader's analysis of the density", "program": "our DFT code", "known_error": "In our tests on over 100 crystals, our DFT code's and VASP's mean charges of an element differed by 0.01 e in the median, and by about 0.3 e at most, in perchlorates, where our DFT code's match a calculation with all the electrons."}, "notes": ["A Bader charge is not an oxidation state: in a salt it's usually smaller, and in an alloy it also counts how the atoms share the space.", "Our own script averages the atoms' charges, and gives any maximum of the density on a bond between two like atoms of a non-metal or metalloid to those atoms.", "The remaining notes are on the crystal's structure and ground state.", "In our tests on ten oxides and oxychlorides of divalent Cu, the gap in r²SCAN with a U missed measured ones by 0.4 eV on average, and was from 1.0 too narrow to 0.4 too wide.", "r²SCAN+U can choose the wrong magnetic order, or give one to a crystal that really has none."], "caution": "The crystal's structure or ground state is in some doubt; see the notes after the results.", "values": {"mean_charges_e": {"Cu": 1.31, "Se": 2.99, "O": -1.07}, "mean_basin_volumes_Å3": {"Cu": 12.2, "Se": 8.0, "O": 15.3}}, "structure": {"cell": {"a": 4.822, "b": 5.077, "c": 7.353, "alpha": 70.45, "beta": 84.65, "gamma": 76.21}, "sites": [["Cu", "1a", 0, 0, 0], ["Cu", "1f", 0.5, 0, 0.5], ["Se", "2i", 0.0805, 0.6076, 0.7275], ["O", "2i", 0.1807, 0.2539, 0.7839], ["O", "2i", 0.1837, 0.6969, 0.9023], ["O", "2i", 0.2431, 0.7476, 0.5228], ["O", "2i", 0.2683, 0.2967, 0.2968]], "relaxed_in": "r²SCAN+U (U = 3 eV on Cu)", "starting_structure": "a calculated one from the Alexandria database"}, "ground_state": {"method": "r²SCAN+U", "program": "our DFT code", "energy_above_hull_meV_per_atom": 28, "magnetic_order": "antiferromagnetic"}, "notes_on_the_results": {"notes": ["The remaining notes are on the crystal's structure and ground state.", "The crystal's relaxation moved far from the starting structure.", "The crystal lies 28 meV per atom above another structure of this formula, one from the Materials Project in space group Pnma."]}, "run_times": {"this_property": ["Our DFT code, r²SCAN+U single point with Bader charges (24 atoms, 128 k-points, spin-polarised): 79 s on 16 vCPUs (Intel Xeon)."]}}